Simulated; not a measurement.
{"material": "amorphous SiO₂/largely crystalline HfO₂ with an oxide layer of 75% Al and 25% Pb", "family": "dipole layers between amorphous silica and largely crystalline hafnia", "design": {"dopant": "Pb", "codopant": "Al", "share": 75}, "added_cations_1e14_per_cm2": {"Al": 5.44, "Pb": 1.81}, "method": "Learned potentials made this structure. NEP89 quenched the two films, and PET-MAD relaxed them, and then, with every mass set to 25 u, melted the middle of the stack at 5000 K, held it at 3200 K for 4.5 ps, cooled it to 1400 K in 9 ps and then to 100 K, and relaxed it. r²SCAN at 500 eV (PAW, Γ point, dipole correction) then relaxed it for up to 12 steps, towards 0.12 eV/Å. Atoms tagged 0 stayed where the potentials put them, and those tagged 2 moved as one body. The undoped stacks' and crystalline oxides' values were calculated beforehand in the DFT code, with the same PAW files. A threshold shift is the vacuum step of a blank, which is the same stack with a layer of HfO₂, less this stack's.", "check_against_measurements": "This method missed its check: for six elements, differences between mean shifts were 0.32 V off, where 0.25 was allowed and predicting no change gives 0.44. That supports a large change's direction, and not its size. The other quantities are unchecked. Measured with Al alone, in other stacks: +40 mV for each 10¹⁴/cm² (Suarez-Segovia et al., IEEE Electron Device Letters), and +0.12 V for 0.56 nm of its oxide (Zheng et al., IEEE Transactions on Electron Devices, 2022). No measured shift was compared for Pb.", "limits": "There is no silicon channel, gate metal or fixed charge, and the layer was put at the interface by hand. The potentials have no explicit long-range electrostatics. PET-MAD's energies favour large dipoles more than r²SCAN's do, so it probably exaggerates differences between layers. The slab's free faces can set its gap. The melt's height is fixed by an assumed volume for each oxide, which the added thickness mostly repeats.", "note": "This is one small glass. Its step scatters from glass to glass by 0.6 to 1.2 V, depending on the layer, so only the mean of many is a prediction. A state's shares are as the DFT code divides it among the atoms, and another division would give other shares.", "zero_of_the_shifts": "The blank only adds HfO₂ to HfO₂, which should shift nothing, yet its vacuum step lies 0.26 ± 0.05 V from that of the stack with no layer, for an unknown cause. So the zero of these shifts is unsure by about that much, and those from the blank were mostly more negative than the measured ones. This layer's mean shift is negative from the blank and positive from the stack with no layer, so the calculation doesn't show which way it moves a threshold.", "threshold_shift_of_all_cells_V": {"mean": -0.208, "standard_error": 0.081, "cells": 128, "mean_from_the_stack_with_no_layer": 0.057}, "r2SCAN": {"vacuum_step_hafnia_less_silica_eV": -1.823, "slab_gap_eV": 3.12, "highest_filled_state_shares": {"Si": 0.0, "O": 0.74, "Hf": 0.04, "Al": 0.01, "Pb": 0.21}, "lowest_empty_state_shares": {"Si": 0.0, "O": 0.4, "Hf": 0.59, "Al": 0.0, "Pb": 0.0}, "threshold_shift_V": 0.218, "largest_force_left_eV_per_angstrom": 0.102, "dopants": {"Al": {"effective_coordination_number": 4.09, "oxygen_bond_angstrom": 1.788, "share_of_its_oxygens_on_Si": 0.26, "share_of_its_oxygens_on_Hf": 0.78}, "Pb": {"effective_coordination_number": 5.03, "oxygen_bond_angstrom": 2.498, "share_of_its_oxygens_on_Si": 0.18, "share_of_its_oxygens_on_Hf": 0.91}}, "Si_O_Si_bridges": 43, "oxygens_on_one_Si": 10, "O_O_bonds": 0}, "structure_from_the_learned_potentials": {"cell_angstrom": [10.5, 10.5, 29.0], "elements": "Si Si O O Si O O Si O Si Si Si O O O O Si Si O O O O Si O O O O O Si O Si O O O O O Si O Si O Si O O O O O O O O O Si O Si Si Si Si O Si O O O O O Si Si O O O O O O Si O Hf O Hf O O O O O O O O O Hf O Hf Hf O O O O O O Hf Hf O Hf Hf O O O O O O Hf Hf O Hf Hf Hf O O Hf O Hf O O Hf O Hf O O Hf Hf O Hf O O O O O O Hf O O O O Hf O Hf O O Al Al O O Pb Pb Al O O O Al O Al O O O Al O O", "tags": "0110000100011010001011010101101001010110101110000001011100011110110101012221211111212112122112121111211222211121222122222222121122211122112211111111111111111111111", "positions_angstrom": [[4.136, 7.156, 6.558], [7.496, 0.451, 11.655], [6.283, 4.08, 10.519], [8.192, 3.64, 8.876], [0.783, 10.255, 6.21], [3.46, 0.611, 9.242], [5.888, 6.121, 8.776], [4.102, 6.472, 11.854], [10.328, 5.417, 8.154], [1.398, 2.364, 6.703], [1.23, 7.497, 6.129], [6.904, 7.211, 13.103], [8.441, 9.721, 11.162], [1.045, 3.868, 6.279], [1.012, 0.496, 10.248], [9.166, 0.664, 9.075], [3.33, 0.616, 7.634], [4.938, 7.411, 9.173], [5.389, 6.508, 12.856], [4.761, 0.127, 7.095], [4.884, 1.683, 13.497], [7.421, 4.437, 16.496], [5.347, 4.935, 7.754], [3.257, 0.358, 11.812], [4.253, 4.158, 8.663], [7.64, 6.212, 14.124], [7.31, 9.97, 7.31], [1.247, 6.501, 10.169], [9.079, 8.196, 11.095], [4.71, 5.647, 6.438], [7.761, 3.438, 10.443], [0.608, 2.029, 8.084], [0.932, 1.259, 5.574], [2.263, 8.87, 10.489], [3.703, 7.352, 8.116], [3.915, 4.989, 11.234], [5.804, 9.42, 7.379], [4.382, 2.46, 10.92], [8.33, 3.112, 16.664], [8.168, 1.87, 6.929], [0.024, 1.496, 9.482], [9.794, 10.191, 6.806], [7.741, 1.864, 10.909], [5.887, 0.261, 11.565], [2.64, 7.051, 12.343], [0.265, 6.257, 5.685], [1.03, 7.616, 7.758], [5.348, 8.243, 6.311], [2.071, 10.156, 7.228], [5.714, 8.797, 8.882], [7.937, 3.423, 7.302], [10.476, 2.795, 10.417], [8.584, 0.428, 7.553], [2.515, 10.463, 10.432], [4.682, 3.906, 10.291], [1.532, 7.659, 11.284], [6.418, 3.913, 7.126], [10.377, 4.962, 6.592], [2.784, 7.264, 5.701], [4.562, 7.483, 10.697], [0.058, 8.126, 11.869], [8.733, 4.135, 11.548], [0.747, 4.298, 12.612], [0.256, 6.779, 8.923], [4.616, 1.24, 11.985], [7.876, 7.326, 11.78], [2.973, 2.084, 7.005], [9.474, 7.62, 9.592], [0.846, 8.879, 5.358], [9.566, 3.398, 17.687], [8.918, 4.305, 6.347], [10.149, 3.35, 11.916], [3.478, 0.294, 23.578], [10.098, 7.291, 22.114], [5.964, 2.042, 21.814], [3.248, 5.774, 19.374], [5.962, 5.541, 21.821], [2.867, 10.357, 19.24], [7.371, 2.171, 17.627], [6.957, 7.183, 16.717], [9.535, 5.897, 17.779], [10.5, 0.258, 15.061], [0.713, 9.04, 21.822], [7.06, 4.372, 19.282], [0.71, 5.542, 21.827], [8.575, 6.315, 15.895], [4.806, 5.496, 17.807], [2.185, 2.042, 23.206], [9.673, 9.639, 16.743], [8.726, 3.79, 23.583], [8.687, 2.047, 21.618], [2.905, 5.331, 14.756], [8.256, 9.745, 18.406], [3.44, 2.049, 21.622], [3.163, 0.476, 16.578], [10.098, 3.792, 22.111], [10.283, 2.07, 19.215], [0.836, 8.917, 17.722], [5.688, 3.6, 18.076], [3.351, 1.87, 19.542], [5.963, 9.041, 21.819], [5.564, 0.377, 15.633], [4.217, 3.785, 19.734], [3.438, 9.04, 21.625], [3.476, 3.791, 23.58], [8.684, 5.541, 21.626], [2.184, 5.54, 23.211], [1.245, 8.938, 19.643], [5.444, 9.502, 18.288], [5.676, 7.392, 18.191], [2.184, 9.04, 23.209], [6.65, 0.31, 17.419], [8.726, 0.294, 23.573], [8.725, 7.292, 23.584], [7.433, 9.04, 23.207], [7.396, 7.287, 19.491], [10.101, 0.292, 22.105], [6.285, 3.79, 23.632], [3.435, 5.541, 21.624], [7.435, 2.042, 23.203], [3.475, 7.291, 23.579], [4.851, 0.292, 22.108], [6.288, 0.294, 23.632], [1.035, 3.79, 23.638], [8.598, 5.499, 19.492], [7.433, 5.54, 23.209], [4.85, 3.042, 16.212], [1.408, 1.34, 16.106], [1.038, 0.293, 23.632], [1.035, 7.294, 23.642], [6.285, 7.292, 23.635], [8.755, 2.444, 15.303], [1.191, 3.27, 16.375], [10.373, 0.189, 20.057], [4.847, 3.791, 22.107], [8.687, 9.038, 21.624], [9.932, 3.926, 20.062], [9.962, 7.667, 19.99], [0.713, 2.043, 21.819], [4.848, 7.289, 22.108], [1.655, 2.54, 18.964], [1.498, 4.087, 14.462], [4.729, 7.042, 19.972], [10.445, 0.97, 17.517], [4.274, 1.676, 15.182], [9.276, 1.248, 14.17], [1.842, 5.47, 17.869], [3.721, 8.004, 17.383], [1.899, 7.172, 16.156], [5.143, 5.144, 15.213], [3.713, 9.728, 17.761], [9.614, 7.977, 15.738], [7.811, 0.565, 13.319], [6.562, 8.648, 13.743], [8.482, 8.633, 19.793], [2.54, 2.203, 14.615], [0.353, 4.686, 17.213], [0.013, 5.233, 15.484], [10.044, 2.079, 12.898], [5.072, 1.612, 18.547], [6.762, 10.159, 14.508], [2.095, 7.268, 19.938], [7.908, 10.266, 15.877]]}, "structure_after_r2SCAN": {"cell_angstrom": [10.5, 10.5, 29.0], "elements": "Si Si O O Si O O Si O Si Si Si O O O O Si Si O O O O Si O O O O O Si O Si O O O O O Si O Si O Si O O O O O O O O O Si O Si Si Si Si O Si O O O O O Si Si O O O O O O Si O Hf O Hf O O O O O O O O O Hf O Hf Hf O O O O O O Hf Hf O Hf Hf O O O O O O Hf Hf O Hf Hf Hf O O Hf O Hf O O Hf O Hf O O Hf Hf O Hf O O O O O O Hf O O O O Hf O Hf O O Al Al O O Pb Pb Al O O O Al O Al O O O Al O O", "tags": "0110000100011010001011010101101001010110101110000001011100011110110101012221211111212112122112121111211222211121222122222222121122211122112211111111111111111111111", "positions_angstrom": [[4.136, 7.156, 6.558], [7.435, 0.411, 11.576], [6.249, 4.067, 10.523], [8.192, 3.64, 8.876], [0.783, 10.255, 6.21], [3.46, 0.611, 9.242], [5.888, 6.121, 8.776], [4.035, 6.453, 11.821], [10.328, 5.417, 8.154], [1.398, 2.364, 6.703], [1.23, 7.497, 6.129], [6.824, 7.153, 13.029], [8.389, 9.687, 11.089], [1.045, 3.868, 6.279], [1.005, 0.475, 10.228], [9.166, 0.664, 9.075], [3.33, 0.616, 7.634], [4.938, 7.411, 9.173], [5.317, 6.445, 12.812], [4.761, 0.127, 7.095], [4.911, 1.839, 13.318], [7.2, 4.284, 16.394], [5.347, 4.935, 7.754], [3.232, 0.372, 11.8], [4.253, 4.158, 8.663], [7.534, 6.133, 14.04], [7.31, 9.97, 7.31], [1.24, 6.497, 10.166], [9.036, 8.165, 11.063], [4.71, 5.647, 6.438], [7.725, 3.429, 10.429], [0.608, 2.029, 8.084], [0.932, 1.259, 5.574], [2.241, 8.858, 10.504], [3.703, 7.352, 8.116], [3.853, 4.976, 11.195], [5.804, 9.42, 7.379], [4.321, 2.449, 10.798], [8.029, 2.922, 16.593], [8.168, 1.87, 6.929], [0.023, 1.483, 9.475], [9.794, 10.191, 6.806], [7.718, 1.849, 10.894], [5.827, 0.243, 11.452], [2.593, 7.038, 12.344], [0.265, 6.257, 5.685], [1.03, 7.616, 7.758], [5.348, 8.243, 6.311], [2.071, 10.156, 7.228], [5.714, 8.797, 8.882], [7.937, 3.423, 7.302], [10.44, 2.734, 10.463], [8.584, 0.428, 7.553], [2.504, 10.447, 10.417], [4.652, 3.914, 10.266], [1.492, 7.652, 11.286], [6.418, 3.913, 7.126], [10.377, 4.962, 6.592], [2.784, 7.264, 5.701], [4.524, 7.474, 10.686], [0.008, 8.109, 11.854], [8.69, 4.136, 11.528], [0.732, 4.364, 12.511], [0.256, 6.779, 8.923], [4.591, 1.263, 11.865], [7.828, 7.29, 11.727], [2.973, 2.084, 7.005], [9.459, 7.604, 9.567], [0.846, 8.879, 5.358], [9.314, 3.144, 17.566], [8.918, 4.305, 6.347], [10.11, 3.397, 11.903], [3.082, 0.048, 23.517], [9.702, 7.045, 22.053], [5.568, 1.796, 21.753], [2.921, 5.583, 19.288], [5.566, 5.295, 21.76], [2.582, 10.114, 19.312], [7.065, 1.996, 17.569], [6.678, 6.953, 16.67], [9.295, 5.647, 17.715], [10.256, 0.111, 14.956], [0.317, 8.794, 21.761], [6.773, 4.242, 19.159], [0.314, 5.296, 21.766], [8.348, 6.147, 15.856], [4.526, 5.298, 17.748], [1.789, 1.796, 23.145], [9.391, 9.51, 16.695], [8.331, 3.544, 23.522], [8.291, 1.801, 21.557], [2.689, 5.161, 14.76], [7.936, 9.592, 18.343], [3.044, 1.803, 21.561], [2.765, 0.095, 16.678], [9.702, 3.546, 22.05], [9.977, 1.824, 19.114], [0.475, 8.68, 17.744], [5.384, 3.415, 18.029], [3.034, 1.646, 19.462], [5.567, 8.795, 21.758], [5.303, 0.328, 15.441], [3.896, 3.566, 19.67], [3.043, 8.794, 21.564], [3.08, 3.545, 23.519], [8.289, 5.294, 21.565], [1.788, 5.294, 23.15], [0.927, 8.701, 19.636], [5.13, 9.268, 18.149], [5.403, 7.16, 18.17], [1.788, 8.794, 23.148], [6.297, 0.142, 17.321], [8.331, 0.048, 23.512], [8.329, 7.045, 23.523], [7.037, 8.794, 23.146], [7.084, 7.104, 19.425], [9.705, 0.046, 22.044], [5.889, 3.544, 23.571], [3.039, 5.294, 21.563], [7.039, 1.796, 23.142], [3.079, 7.044, 23.518], [4.455, 0.046, 22.047], [5.892, 0.047, 23.571], [0.639, 3.544, 23.577], [8.341, 5.317, 19.426], [7.037, 5.294, 23.148], [4.681, 2.978, 16.102], [1.249, 1.101, 15.967], [0.642, 0.046, 23.571], [0.639, 7.047, 23.581], [5.889, 7.046, 23.574], [8.369, 2.211, 15.235], [0.966, 3.024, 16.263], [10.003, -0.058, 19.99], [4.451, 3.545, 22.046], [8.291, 8.792, 21.563], [9.561, 3.666, 19.988], [9.592, 7.42, 19.946], [0.317, 1.797, 21.758], [4.452, 7.043, 22.047], [1.338, 2.35, 18.96], [1.311, 3.921, 14.393], [4.407, 6.82, 19.934], [10.284, 0.754, 17.428], [4.226, 1.737, 14.929], [9.14, 1.211, 14.093], [1.547, 5.23, 17.791], [3.334, 7.682, 17.529], [1.551, 6.979, 16.128], [4.943, 5.132, 15.206], [3.364, 9.418, 17.822], [9.368, 7.823, 15.726], [7.722, 0.492, 13.233], [6.452, 8.597, 13.627], [8.162, 8.455, 19.716], [2.468, 2.0, 14.547], [0.097, 4.422, 17.109], [-0.203, 5.03, 15.4], [10.028, 2.242, 13.049], [4.75, 1.409, 18.429], [6.597, 10.107, 14.4], [1.714, 6.995, 19.92], [7.598, 10.066, 15.846]]}, "run_times": ["melt and quench of 2 cells with the learned potential PET-MAD, 64 runs (163 atoms): 2,264 to 5,360 s each on 4 vCPUs (AMD EPYC, Intel Xeon).", "r²SCAN relaxation, 128 runs (163 atoms): 98 to 851 s each on 16 vCPUs (AMD EPYC, Intel Xeon).", "HSE06 single point, 4 runs (163 atoms): 408 to 839 s each on 16 vCPUs (AMD EPYC, Intel Xeon)."]}